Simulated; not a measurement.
{"formula": "ZrCl4", "space_group": "P2/c", "property": "relaxed structure and ground state", "method": {"name": "PBE", "program": "dft", "in_general": "The crystal is relaxed with density functional theory in a plane-wave PAW code, using PBE, a GGA functional, with spin. DFT starts from a learned potential's guess (PET-MAD or PET-OMat) where that lies near the starting structure, and from the starting structure too where the guess goes far. A few collinear magnetic orders are tried wherever a moment survives, and the relaxation keeps the starting symmetry unless such an order lowers it. All this is at 0 K, for perfectly ordered crystals, without zero-point energy, spin–orbit coupling, a Hubbard U or long-range dispersion forces.", "caveats": ["A structure of 1931 has it as cubic. This is the accepted monoclinic one, with chains of octahedra."]}, "caution": "Some of these results are doubtful; see the notes after them.", "values": {"volume_Å3_per_atom": 35.8, "density_g_per_cm3": 2.16, "formation_energy_eV_per_atom": -1.868, "band_gap_eV": 3.73, "least_direct_gap_eV": 3.77, "magnetic_order": "none"}, "structure": {"cell": {"a": 7.011, "b": 8.353, "c": 6.349, "beta": 105.69}, "sites": [["Zr", "2e", 0, 0.1487, 0.25], ["Cl", "4g", 0.2031, 0.0951, 0.9868], ["Cl", "4g", 0.2306, 0.3281, 0.4568]], "relaxed_in": "PBE", "starting_structure": "a measured one from the Crystallography Open Database", "before_relaxation": {"space_group": "P2/c", "cell": {"a": 6.361, "b": 7.407, "c": 6.256, "beta": 109.3}, "sites": [["Zr", "2e", 0, 0.1641, 0.25], ["Cl", "4g", 0.2263, 0.1076, 0.9978], ["Cl", "4g", 0.2552, 0.3629, 0.4795]]}}, "measured": ["Measured at an unlisted temperature: a = 6.361 Å, b = 7.407 Å, c = 6.256 Å and β = 109.30° (Krebs, Zeitschrift für anorganische und allgemeine Chemie 378, 263, 1970; COD 1537550). The relaxed volume is 28.7% larger. In the measured cell, the relaxed fractional coordinates put the farthest atom 0.31 Å from its measured place."], "notes_on_the_results": {"notes": ["Relaxed ZrCl₄: space group P2/c, 10 atoms in the primitive cell, 35.80 Å³ per atom, 2.16 g/cm³", "Neighbours: Zr has 6 Cl (2 at 2.33, 2 at 2.51 and 2 at 2.70 Å) [ZrCl₆ octahedron, uneven bonds, angles 79 to 100°]. Cl1 has 2 Zr at 2.51 and 2.70 Å (101° apart). Cl2 has 1 Zr at 2.33 Å.", "The strongest bonds, judged by their lengths, form chains, and the shortest contact between those is Cl–Cl at 4.28 Å.", "Formation energy: −1.868 eV per atom, from hcp Zr (space group P6_3/mmc) and Cl₂ molecules.", "Magnetism: no moments survive from a start with parallel spins.", "Band gap (PBE): 3.73 eV, indirect, from Γ to the zone-boundary point k = (0, 0.5, 0). The least direct gap is 3.77 eV, at the zone-boundary point k = (0, 0.5, 0). Here k is in the reciprocal axes of the conventional cell."], "on_the_method": {"caveats": ["Its layers, chains or molecules are all but unbound in this functional, so its volume probably depends on where the relaxation stopped."]}}, "run_times": {"this_calculation": ["PBE single point (10 atoms, 36 k-points, spin-polarised): 6 s on 4 vCPUs (AMD EPYC).", "PBE relaxation, 2 runs (10 atoms, 36 k-points): 6 s (2 steps) and 20 s (12 steps) on 4 vCPUs (AMD EPYC).", "PBE relaxation (10 atoms, 120 k-points, 2 steps): 11 s on 16 vCPUs (Intel Xeon).", "PBE single point with band energies, 2 runs (10 atoms, 36 k-points): 7 s (bands at 41 k-points) and 12 s (bands at 86 k-points) on 4 vCPUs (AMD EPYC).", "Together these used 6.3 vCPU-minutes."]}}